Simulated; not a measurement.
{"material": "amorphous Lu₀.₇Si₀.₃O₁.₆₅ on InGaAs₂", "family": "amorphous insulators on silicon, germanium and other cubic channels", "design": {"channel": "InGaAs2", "host": "Lu", "guest": "Si", "share": 0.3, "nitrogen": 0}, "what": "one cell of amorphous Lu₀.₇Si₀.₃O₁.₆₅", "formula": "Lu28O66Si12", "method": "Quenched from the melt with the learned potential PET-MAD, which also gave the vibrations, and relaxed with its cell in r²SCAN (our DFT code). The gap with vibrations is from one snapshot, so its difference from the gap at rest is noisy. A gap is at Γ. It passes over one filled level for every 20 anions, and up to as many empty ones that are spread over fewer than ten atoms. The optical permittivity is from r²SCAN in VASP.", "check_against_measurements": {"summary": "This method failed its check, against internal photoemission from one group on 12 channels and photoemission from seven groups on silicon. Between channels, a change in the insulator's conduction edge over the channel's valence edge was 0.68 eV off (root mean square), where 0.5 was allowed and predicting no change gives 0.70. A change of insulator was 0.69 eV off for electrons, against 0.64, and 0.87 for holes, against 0.92. Without silica, both were about twice as far off as predicting no change. Against internal photoemission, the conduction edges of insulators other than silica lay 0.5 eV too low on silicon, on average, and 0.5 eV too high on germanium. Barriers for holes were 0.7 eV too high on average, and Al₂O₃'s and HfO₂'s on silicon 0.9 to 2.3 eV too high. Nine of the alloy channels weren't compared, SiGe among them. The channel's gap, which the barrier for electrons subtracts, is unchecked, as are the density, the permittivity and the bonds.", "properties": {}}, "caveats": ["By our own rule, a cell is partly crystallised if its cations' strongest Bragg peak is over half a perfect crystal's. Glassy ones have 0.15 to 0.4 of it, and some lie between.", "The hybrid's gaps of these glasses can miss those of real films by about 2 eV either way. Silica's is 9.9 eV against a measured 8.9 (Afanas'ev and Stesmans, 2000)."], "quench_ps": 13.8, "partly_crystallised": false, "density_g_cm3": 7.013, "optical_permittivity_zz": 3.09, "gap_ev": {"r2scan": 4.365, "hse06": 5.536, "dielectric_dependent_pbe0": 6.982, "dielectric_dependent_pbe0_with_vibrations": 6.739}, "cations": {"Lu": {"anions_around": 6.214, "median_bond_angstrom": 2.247}, "Si": {"anions_around": 4.0, "median_bond_angstrom": 1.633}}, "largest_force_left_ev_angstrom": 0.065, "structure_from_learned_potential": {"lattice_angstrom": [[11.352, 0.0, 0.0], [0.0, 11.352, 0.0], [0.0, 0.0, 11.352]], "sites_fractional": [["O", 0.6439, 0.7432, 0.6672], ["O", 0.6867, 0.3713, 0.9696], ["O", 0.9252, 0.7911, 0.4399], ["O", 0.4952, 0.2023, 0.0009], ["O", 0.7637, 0.3117, 0.748], ["O", 0.1334, 0.9499, 0.4775], ["Lu", 0.4906, 0.7927, 0.7655], ["Lu", 0.3204, 0.1742, 0.4255], ["Lu", 0.8356, 0.6674, 0.3371], ["Lu", 0.8611, 0.1227, 0.7463], ["Lu", 0.299, 0.6061, 0.5919], ["Lu", 0.3161, 0.9714, 0.2038], ["Lu", 0.7516, 0.2047, 0.0645], ["O", 0.6605, 0.9336, 0.3943], ["O", 0.2612, 0.1643, 0.2392], ["O", 0.1238, 0.511, 0.6239], ["Lu", 0.227, 0.9033, 0.6395], ["O", 0.1237, 0.2444, 0.0342], ["O", 0.2447, 0.804, 0.2652], ["Lu", 0.8273, 0.4513, 0.8724], ["O", 0.8337, 0.5608, 0.0263], ["O", 0.3632, 0.9619, 0.786], ["Si", 0.2594, 0.5198, 0.1027], ["Lu", 0.4638, 0.0259, 0.9523], ["O", 0.9502, 0.0548, 0.5891], ["O", 0.6934, 0.7095, 0.1954], ["O", 0.6738, 0.3262, 0.2044], ["O", 0.2914, 0.0481, 0.0302], ["O", 0.5315, 0.5481, 0.2324], ["Si", 0.7664, 0.2938, 0.6045], ["Si", 0.3559, 0.1064, 0.7394], ["Lu", 0.6762, 0.4963, 0.1143], ["O", 0.2726, 0.1731, 0.8359], ["Lu", 0.8233, 0.3749, 0.3749], ["O", 0.9132, 0.1136, 0.1256], ["O", 0.227, 0.5747, 0.2324], ["O", 0.3866, 0.7927, 0.5998], ["O", 0.265, 0.3672, 0.4348], ["Lu", 0.3176, 0.2413, 0.0488], ["O", 0.3448, 0.5982, 0.0213], ["O", 0.1295, 0.7428, 0.687], ["O", 0.773, 0.7501, 0.8766], ["Si", 0.5832, 0.6694, 0.2855], ["Lu", 0.9764, 0.4956, 0.1499], ["O", 0.4873, 0.1561, 0.7527], ["Si", 0.6184, 0.2189, 0.2847], ["O", 0.8917, 0.8846, 0.1981], ["Lu", 0.6395, 0.9142, 0.1956], ["O", 0.1381, 0.497, 0.0338], ["O", 0.7203, 0.1089, 0.9026], ["Lu", 0.557, 0.2959, 0.8525], ["O", 0.0958, 0.9889, 0.1797], ["O", 0.1196, 0.1839, 0.4568], ["Si", 0.2538, 0.6781, 0.3298], ["O", 0.6474, 0.6461, 0.4131], ["O", 0.304, 0.6015, 0.7941], ["O", 0.7412, 0.5559, 0.7409], ["O", 0.6353, 0.1081, 0.1943], ["O", 0.9624, 0.0551, 0.3652], ["O", 0.0135, 0.69, 0.914], ["Lu", 0.0521, 0.8456, 0.3183], ["O", 0.5021, 0.7844, 0.2895], ["O", 0.8251, 0.9497, 0.7937], ["O", 0.3646, 0.622, 0.4008], ["O", 0.6916, 0.3888, 0.5289], ["O", 0.4558, 0.5179, 0.6047], ["Lu", 0.7915, 0.0451, 0.458], ["Lu", 0.1203, 0.5684, 0.8265], ["Lu", 0.1379, 0.0612, 0.9194], ["Si", 0.7237, 0.9593, 0.8962], ["O", 0.7286, 0.2011, 0.3766], ["O", 0.4778, 0.9349, 0.1101], ["Lu", 0.9851, 0.8331, 0.7988], ["Si", 0.9622, 0.9796, 0.1183], ["O", 0.3069, 0.0936, 0.6064], ["Lu", 0.6244, 0.5578, 0.5819], ["O", 0.4914, 0.2604, 0.3397], ["Lu", 0.4939, 0.8724, 0.4506], ["O", 0.7441, 0.9189, 0.0315], ["O", 0.9766, 0.6754, 0.206], ["O", 0.9888, 0.9277, 0.9866], ["Lu", 0.07, 0.1806, 0.2398], ["Si", 0.7586, 0.6998, 0.7462], ["O", 0.7321, 0.153, 0.6032], ["Lu", 0.8731, 0.747, 0.0426], ["O", 0.8817, 0.7241, 0.6781], ["O", 0.425, 0.4203, 0.8929], ["O", 0.1086, 0.9685, 0.7669], ["O", 0.901, 0.3045, 0.5497], ["O", 0.5149, 0.6451, 0.8738], ["O", 0.3932, 0.0026, 0.378], ["O", 0.8082, 0.5018, 0.2445], ["Si", 0.0455, 0.063, 0.484], ["O", 0.329, 0.4022, 0.1485], ["O", 0.9094, 0.3337, 0.0342], ["O", 0.0022, 0.351, 0.2969], ["Lu", 0.3951, 0.4381, 0.3258], ["Lu", 0.079, 0.3804, 0.4877], ["Lu", 0.0097, 0.663, 0.5548], ["O", 0.9891, 0.1793, 0.8702], ["O", 0.9214, 0.5307, 0.4507], ["O", 0.1527, 0.6867, 0.43], ["Si", 0.4033, 0.5609, 0.8921], ["O", 0.0193, 0.4051, 0.8541], ["O", 0.5929, 0.9209, 0.8538], ["Si", 0.0188, 0.2954, 0.9486]]}, "structure_after_r2scan": {"lattice_angstrom": [[11.296, -0.026, 0.228], [-0.026, 11.725, -0.315], [0.228, -0.315, 11.261]], "sites_fractional": [["O", 0.6734, 0.7318, 0.6571], ["O", 0.702, 0.3582, 0.9873], ["O", 0.9043, 0.794, 0.4666], ["O", 0.4579, 0.216, 0.994], ["O", 0.7538, 0.2982, 0.75], ["O", 0.1377, 0.9331, 0.5242], ["Lu", 0.516, 0.8108, 0.7282], ["Lu", 0.3467, 0.1693, 0.4023], ["Lu", 0.8199, 0.676, 0.3488], ["Lu", 0.8494, 0.1199, 0.7621], ["Lu", 0.3092, 0.5967, 0.5896], ["Lu", 0.279, 0.9701, 0.1691], ["Lu", 0.7912, 0.215, 0.067], ["O", 0.6138, 0.9395, 0.3945], ["O", 0.2413, 0.1583, 0.2356], ["O", 0.122, 0.5076, 0.6046], ["Lu", 0.2248, 0.8691, 0.6703], ["O", 0.1549, 0.2733, 0.9604], ["O", 0.2451, 0.8197, 0.3004], ["Lu", 0.816, 0.4496, 0.8672], ["O", 0.82, 0.5705, 0.0182], ["O", 0.3809, 0.9604, 0.7518], ["Si", 0.2703, 0.5249, 0.0879], ["Lu", 0.442, 0.0414, 0.9284], ["O", 0.0192, 0.0903, 0.6702], ["O", 0.6905, 0.6969, 0.1963], ["O", 0.7148, 0.3298, 0.2301], ["O", 0.2598, 0.0685, 0.9975], ["O", 0.5362, 0.5415, 0.2363], ["Si", 0.7756, 0.2792, 0.6026], ["Si", 0.3877, 0.0864, 0.6853], ["Lu", 0.7015, 0.4877, 0.1377], ["O", 0.2608, 0.1435, 0.7205], ["Lu", 0.8461, 0.3867, 0.3825], ["O", 0.9308, 0.12, 0.1494], ["O", 0.2077, 0.62, 0.1846], ["O", 0.3841, 0.7779, 0.5873], ["O", 0.2834, 0.3434, 0.4406], ["Lu", 0.294, 0.2477, 0.0787], ["O", 0.3752, 0.5748, 0.0033], ["O", 0.1466, 0.7112, 0.6927], ["O", 0.76, 0.7505, 0.8845], ["Si", 0.5729, 0.6707, 0.2831], ["Lu", 0.993, 0.5657, 0.1049], ["O", 0.4948, 0.1524, 0.7489], ["Si", 0.6393, 0.2228, 0.2872], ["O", 0.8504, 0.9356, 0.2541], ["Lu", 0.5777, 0.9482, 0.1965], ["O", 0.1579, 0.4985, 0.0053], ["O", 0.7119, 0.1118, 0.9228], ["Lu", 0.5706, 0.2859, 0.862], ["O", 0.0782, 0.9733, 0.2072], ["O", 0.1534, 0.1555, 0.4782], ["Si", 0.2278, 0.6825, 0.3166], ["O", 0.6326, 0.6581, 0.4116], ["O", 0.3048, 0.539, 0.7778], ["O", 0.7429, 0.5528, 0.7432], ["O", 0.6382, 0.1267, 0.1777], ["O", 0.9729, 0.0426, 0.4323], ["O", 0.018, 0.6729, 0.9418], ["Lu", 0.0357, 0.8507, 0.3493], ["O", 0.4862, 0.7762, 0.2738], ["O", 0.8321, 0.9522, 0.8231], ["O", 0.3196, 0.6095, 0.3876], ["O", 0.6957, 0.3663, 0.5324], ["O", 0.4688, 0.5106, 0.5316], ["Lu", 0.7753, 0.0187, 0.4314], ["Lu", 0.1206, 0.5616, 0.8178], ["Lu", 0.1393, 0.1032, 0.8558], ["Si", 0.713, 0.9671, 0.912], ["O", 0.74, 0.1833, 0.375], ["O", 0.4418, 0.9392, 0.0733], ["Lu", 0.98, 0.8231, 0.851], ["Si", 0.9438, 0.9805, 0.1523], ["O", 0.3995, 0.0544, 0.5431], ["Lu", 0.6493, 0.5484, 0.5665], ["O", 0.5081, 0.2651, 0.3372], ["Lu", 0.4359, 0.8868, 0.4282], ["O", 0.7058, 0.9199, 0.0451], ["O", 0.9489, 0.7242, 0.2059], ["O", 0.9429, 0.9049, 0.0297], ["Lu", 0.0592, 0.1599, 0.2948], ["Si", 0.7668, 0.6911, 0.7533], ["O", 0.7638, 0.1373, 0.5956], ["Lu", 0.814, 0.7611, 0.0657], ["O", 0.9043, 0.7115, 0.7109], ["O", 0.5054, 0.4476, 0.8443], ["O", 0.1236, 0.9282, 0.8198], ["O", 0.9115, 0.311, 0.5624], ["O", 0.4781, 0.6744, 0.8227], ["O", 0.4036, 0.0112, 0.3023], ["O", 0.8519, 0.5128, 0.2479], ["Si", 0.0702, 0.056, 0.5376], ["O", 0.3149, 0.4195, 0.1627], ["O", 0.941, 0.3645, 0.0586], ["O", 0.0235, 0.3299, 0.3498], ["Lu", 0.4145, 0.4433, 0.3569], ["Lu", 0.1063, 0.3431, 0.5181], ["Lu", 0.0002, 0.6489, 0.5568], ["O", 0.9554, 0.1984, 0.8998], ["O", 0.8475, 0.553, 0.486], ["O", 0.1042, 0.6799, 0.3959], ["Si", 0.4198, 0.5562, 0.8619], ["O", 0.0052, 0.4099, 0.8399], ["O", 0.5927, 0.9358, 0.8451], ["Si", 0.0226, 0.3193, 0.9453]]}, "run_times": ["r²SCAN and HSE06 on the channel's crystal in our DFT code (8 atoms): 279 s on 16 vCPUs (AMD EPYC).", "melt, quench and vibrations of the glass with PET-MAD, 6 runs (106 atoms): 915 to 2,769 s each on 4 vCPUs (AMD EPYC, Intel Xeon).", "r²SCAN relaxation of the glass in our DFT code, 6 runs (106 atoms): 252 to 762 s each on 16 vCPUs (AMD EPYC, Intel Xeon).", "levels of the glass in our DFT code, once with HSE06 and twice with dielectric-dependent PBE0, 6 runs (106 atoms): 599 to 794 s each on 16 vCPUs (Intel Xeon).", "melt and quench of the insulator on the channel with PET-MAD, 10 runs (243 atoms): 1,129 to 1,795 s each on 16 vCPUs (AMD EPYC).", "r²SCAN relaxation of the stack in our DFT code, 10 runs (243 atoms): 319 to 758 s each on 16 vCPUs (AMD EPYC, Intel Xeon)."]}